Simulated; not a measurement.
{"formula": "ZnSb2O6", "space_group": "P4_2/mnm", "property": "formation and cohesive energy", "units": {"formation energy": "eV per atom", "cohesive energy": "eV per atom"}, "notes": ["The measured volume is a single paper's, mostly at room temperature, and other papers' can differ from it by 1 or 2%.", "These energies are for 0 K, without zero-point motion, and without spin–orbit coupling unless their method names it.", "The starting structure is a measured one from the Crystallography Open Database, with 18 atoms in the primitive cell.", "A method without structure_from relaxed the crystal itself. Its time sums all of its runs on this crystal, with any search of magnetic orders. A method with structure_from starts from that ground state, whose runs its time leaves out, and so does one with relaxed_again_from, which then relaxes the crystal by its own method. Runs on elements and free atoms, which many crystals share, are mostly left out too. Machines differ, so like runs' times can differ severalfold. K-points are counted before symmetry."], "calculated": {"the local density approximation": [{"method": "LDA", "program": "our DFT code", "notes": ["Its PAW files were made for PBE, and in tests two programs' LDA formation energies typically differed by 0.01 eV per atom, and by 0.02 in oxides."], "values": {"formation energy": -1.721}, "volume_above_measured_percent": -1.0, "vCPU_hours": 0.054, "longest_run": "Our DFT code, LDA single point (18 atoms, 192 k-points): 12 s on 4 vCPUs (Intel Xeon)"}], "GGAs": [{"method": "BLYP", "program": "our DFT code", "values": {"formation energy": -1.308}, "volume_above_measured_percent": 9.0, "vCPU_hours": 0.11, "longest_run": "Our DFT code, BLYP single point (18 atoms, 256 k-points): 17 s on 4 vCPUs (Intel Xeon)"}, {"method": "PBE", "program": "VASP 6.6.1", "values": {"formation energy": -1.351}, "volume_above_measured_percent": 5.8}, {"method": "PBE", "program": "our DFT code", "values": {"formation energy": -1.358}, "volume_above_measured_percent": 5.6, "vCPU_hours": 0.093, "longest_run": "Our DFT code, PBE single point with band energies (18 atoms, 100 k-points, bands at 65 k-points): 17 s on 4 vCPUs (Intel Xeon)"}, {"method": "PBEsol", "program": "our DFT code", "values": {"formation energy": -1.469}, "volume_above_measured_percent": 1.9, "vCPU_hours": 0.083, "longest_run": "Our DFT code, PBEsol single point with band energies (18 atoms, 128 k-points, bands at 65 k-points): 18 s on 4 vCPUs (Intel Xeon)"}, {"method": "PBEsol", "program": "VASP 6.6.1", "values": {"formation energy": -1.466}, "volume_above_measured_percent": 2.2}, {"method": "revPBE", "program": "our DFT code", "values": {"formation energy": -1.201}, "volume_above_measured_percent": 7.7, "vCPU_hours": 0.097, "longest_run": "Our DFT code, revPBE single point (18 atoms, 256 k-points): 16 s on 4 vCPUs (Intel Xeon)"}, {"method": "RPBE", "program": "our DFT code", "values": {"formation energy": -1.191}, "volume_above_measured_percent": 8.5, "vCPU_hours": 0.098, "longest_run": "Our DFT code, RPBE single point (18 atoms, 256 k-points): 16 s on 4 vCPUs (Intel Xeon)"}], "GGAs with dispersion forces": [{"method": "BEEF-vdW", "program": "VASP 6.6.1", "values": {"formation energy": -1.36}, "volume_above_measured_percent": 6.7}, {"method": "optB86b-vdW", "program": "VASP 6.6.1", "values": {"formation energy": -1.521}, "volume_above_measured_percent": 3.6}, {"method": "optB88-vdW", "program": "VASP 6.6.1", "values": {"formation energy": -1.552}, "volume_above_measured_percent": 4.6}, {"method": "PBE+D3", "program": "our DFT code", "values": {"formation energy": -1.439}, "volume_above_measured_percent": 3.5, "vCPU_hours": 0.091, "longest_run": "Our DFT code, PBE+D3 single point (18 atoms, 256 k-points): 17 s on 4 vCPUs (Intel Xeon)"}, {"method": "rev-vdW-DF2", "program": "VASP 6.6.1", "values": {"formation energy": -1.499}, "volume_above_measured_percent": 3.9}, {"method": "revPBE+D3", "program": "our DFT code", "values": {"formation energy": -1.361}, "volume_above_measured_percent": 3.3, "vCPU_hours": 0.099, "longest_run": "Our DFT code, revPBE+D3 single point (18 atoms, 256 k-points): 16 s on 4 vCPUs (Intel Xeon)"}, {"method": "rVV10", "program": "VASP 6.6.1", "values": {"formation energy": -1.502}, "volume_above_measured_percent": 7.1}, {"method": "vdW-DF-cx", "program": "VASP 6.6.1", "values": {"formation energy": -1.482}, "volume_above_measured_percent": 2.7}, {"method": "vdW-DF2", "program": "VASP 6.6.1", "values": {"formation energy": -1.463}, "volume_above_measured_percent": 11.3}, {"method": "vdW-DF3-opt2", "program": "VASP 6.6.1", "values": {"formation energy": -1.536}, "volume_above_measured_percent": 3.5}], "meta-GGAs": [{"method": "LAK", "program": "VASP 6.6.1", "values": {"formation energy": -1.625}, "volume_above_measured_percent": 3.6}, {"method": "MS2", "program": "VASP 6.6.1", "values": {"formation energy": -1.493}, "volume_above_measured_percent": 1.5}, {"method": "revTPSS", "program": "VASP 6.6.1", "notes": ["In our tests this functional took one or more elements, which it isn't run on, to energies that seem too low by over 0.1 eV per atom. A compound could do the same."], "values": {"formation energy": -1.448}, "volume_above_measured_percent": 3.0}, {"method": "r²SCAN", "program": "our DFT code", "values": {"formation energy": -1.604, "cohesive energy": 4.23}, "volume_above_measured_percent": 1.1, "vCPU_hours": 0.089, "longest_run": "Our DFT code, r²SCAN single point (18 atoms, 75 k-points, spin-polarised): 18 s on 4 vCPUs (AMD EPYC)"}, {"method": "r²SCAN", "program": "VASP 6.6.1", "values": {"formation energy": -1.594, "cohesive energy": 4.19}, "volume_above_measured_percent": 1.5}, {"method": "r²SCAN", "program": "ABINIT 10.8.3", "notes": ["With this program's PAW files, the formation energies of some oxides, nitrides and fluorides lay 0.04 to 0.07 eV per atom from another program's in tests."], "values": {"formation energy": -1.611}, "volume_above_measured_percent": 0.8}, {"method": "r²SCAN+D3", "program": "our DFT code", "values": {"formation energy": -1.647}, "volume_above_measured_percent": 0.3, "vCPU_hours": 0.069, "longest_run": "Our DFT code, r²SCAN+D3 single point (18 atoms, 192 k-points): 15 s on 4 vCPUs (Intel Xeon)"}, {"method": "r²SCAN+D4", "program": "our DFT code", "values": {"formation energy": -1.66}, "volume_above_measured_percent": 0.4, "vCPU_hours": 0.1, "longest_run": "Our DFT code, r²SCAN+D4 single point (18 atoms, 75 k-points, spin-polarised): 18 s on 4 vCPUs (Intel Xeon)"}, {"method": "r²SCAN+rVV10", "program": "our DFT code", "values": {"formation energy": -1.674, "cohesive energy": 4.38}, "volume_above_measured_percent": 0.3, "vCPU_hours": 0.088, "longest_run": "Our DFT code, r²SCAN+rVV10 single point (18 atoms, 192 k-points): 15 s on 4 vCPUs (Intel Xeon)"}, {"method": "SCAN", "program": "VASP 6.6.1", "values": {"formation energy": -1.531}, "volume_above_measured_percent": 1.1}, {"method": "r²SCAN+rVV10, corrected for spin–orbit coupling", "program": "our DFT code", "structure_from": "r²SCAN+rVV10", "spin_orbit_shift_from": {"formation energy": "r²SCAN+rVV10+SOC in our DFT code"}, "values": {"formation energy": -1.664}, "vCPU_hours": 0.031, "longest_run": "Our DFT code, r²SCAN+rVV10+SOC single point with band energies (18 atoms, 36 k-points, bands at 10 k-points): 7 s on 16 vCPUs (AMD EPYC)"}, {"method": "r²SCAN, corrected for spin–orbit coupling", "program": "our DFT code", "structure_from": "r²SCAN", "spin_orbit_shift_from": {"formation energy": "r²SCAN+SOC in our DFT code"}, "values": {"formation energy": -1.595}, "vCPU_hours": 0.027, "longest_run": "Our DFT code, r²SCAN+SOC single point with band energies (18 atoms, 36 k-points, bands at 10 k-points): 6 s on 16 vCPUs (AMD EPYC)"}], "hybrid functionals": [{"method": "HSE06", "program": "our DFT code", "values": {"formation energy": -1.45}, "volume_above_measured_percent": 0.8, "vCPU_hours": 0.46, "longest_run": "Our DFT code, HSE06 relaxation (18 atoms, 32 k-points, 5 steps): 39 s on 16 vCPUs (AMD EPYC)"}, {"method": "HSE06", "program": "VASP 6.6.1", "values": {"formation energy": -1.44}, "volume_above_measured_percent": 1.0}, {"method": "HSE06+D3", "program": "our DFT code", "values": {"formation energy": -1.526}, "volume_above_measured_percent": -1.2, "vCPU_hours": 0.38, "longest_run": "Our DFT code, HSE06+D3 relaxation (18 atoms, 32 k-points, 6 steps): 46 s on 16 vCPUs (AMD EPYC)"}, {"method": "HSEsol", "program": "our DFT code", "values": {"formation energy": -1.544}, "volume_above_measured_percent": -1.5, "vCPU_hours": 0.68, "longest_run": "Our DFT code, HSEsol relaxation (18 atoms, 32 k-points, 5 steps): 85 s on 16 vCPUs (AMD EPYC)"}, {"method": "PBE0", "program": "our DFT code", "values": {"formation energy": -1.464}, "volume_above_measured_percent": 0.7, "vCPU_hours": 0.4, "longest_run": "Our DFT code, PBE0 relaxation (18 atoms, 32 k-points, 5 steps): 46 s on 16 vCPUs (AMD EPYC)"}, {"method": "r²SCAN0", "program": "our DFT code", "values": {"formation energy": -1.627}, "volume_above_measured_percent": -1.5, "vCPU_hours": 0.35, "longest_run": "Our DFT code, r²SCAN0 relaxation (18 atoms, 32 k-points, 6 steps): 32 s on 16 vCPUs (AMD EPYC)"}, {"method": "r²SCANh", "program": "our DFT code", "values": {"formation energy": -1.612}, "volume_above_measured_percent": 0.0, "vCPU_hours": 0.24, "H100_GPU_hours": 0.0014, "longest_run": "Our DFT code, r²SCANh single point with band energies (18 atoms, 75 k-points, bands at 2 k-points): 36 s on 16 vCPUs (AMD EPYC)"}, {"method": "HSE06, corrected for spin–orbit coupling", "program": "our DFT code", "structure_from": "HSE06", "spin_orbit_shift_from": {"formation energy": "r²SCAN+SOC in our DFT code"}, "values": {"formation energy": -1.44}, "vCPU_hours": 0.16, "longest_run": "Our DFT code, HSE06+SOC single point (18 atoms, 18 k-points): 29 s on 16 vCPUs (AMD EPYC)"}]}, "without_a_value": [{"methods": ["B3LYP in our DFT code"], "why": "It ran, and gave no value of this that we count. Its report says: Elemental Sb couldn't be calculated in B3LYP, so there is no formation energy."}, {"methods": ["AM05 in VASP"], "why": "It ran, and gave no value of this that we count. Its report says: Elemental O couldn't be calculated in AM05, so there is no formation energy."}, {"methods": ["r²SCAN-L in VASP"], "why": "Our set-up doesn't run it."}, {"methods": ["OFR2 in VASP"], "why": "Our set-up doesn't run it."}]}